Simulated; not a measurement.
{"formula": "Rh2S3", "space_group": "R-3c", "property": "effective masses", "method": {"name": "r²SCAN without spin–orbit coupling or phonons, as the bare bands' conductivity masses, averaged over each edge's carriers at 300 K", "program": "The DFT code and BoltzTraP2 26.3.1", "known_error": "We have no test on the edges of a gap that may lie between d levels, whose masses depend strongly on the functional."}, "notes": ["A carrier's mass is the harmonic mean over directions.", "The distance to the next band is the least at one k-point, among the states within 0.1 eV of the edge.", "Coordinates of k are in the reciprocal axes of the conventional cell."], "caution": "Some of these results are doubtful; see the notes after them.", "values": {"electron_mass_mₑ": 1.3, "electron_masses_by_direction_mₑ": {"in the ab plane": 1.8, "along c": 0.85}, "electron_density_of_states_mass_mₑ": 3.7, "effective_density_of_conduction_states_at_300_K_per_cm3": 1.8e+20, "conduction_bottom_at": "zone-boundary point k = (0, 0.5, 1)", "distance_to_the_next_conduction_band_eV": 0.17, "hole_mass_mₑ": 1.0, "hole_masses_by_direction_mₑ": {"in the ab plane": 1.2, "along c": 0.82}, "hole_density_of_states_mass_mₑ": 1.4, "effective_density_of_valence_states_at_300_K_per_cm3": 3.9e+19, "valence_top_at": "Γ", "distance_to_the_next_valence_band_eV": 0.18}, "structure": {"cell": {"a": 5.98, "c": 15.823}, "sites": [["Rh", "12c", 0, 0, 0.1502], ["S", "18e", 0.3003, 0, 0.25]], "relaxed_in": "r²SCAN", "starting_structure": "a calculated one from the Materials Project"}, "ground_state": {"method": "r²SCAN", "program": "dft", "energy_above_hull_meV_per_atom": 0, "magnetic_order": "none"}, "notes_on_the_results": {"notes": ["The gap of these bands, 0.67 eV, is well under HSE06's with spin–orbit coupling, 1.24, but HSE06 can overstate the gaps of such compounds, so either may be the nearer.", "The remaining notes are on the crystal's structure and ground state.", "At its size, the gap in r²SCAN is typically 20 to 40% too narrow, by our tests, and can be under half the real one."]}, "run_times": {"this_property": ["r²SCAN single point with band energies, 2 runs (10 atoms, 162 k-points): 8 s (bands at 7 k-points) and 10 s (bands at 44 k-points) on 4 vCPUs (AMD EPYC).", "r²SCAN single point with band energies, 4 runs (10 atoms, 162 k-points): from 11 s (bands at 282 k-points) to 16 s (bands at 260 k-points) on 16 vCPUs (AMD EPYC), summing to 54 s.", "BoltzTraP2, band interpolation and Boltzmann transport (10 atoms, 6 bands, 553 irreducible k-points): 25 s on 4 vCPUs (AMD EPYC).", "Together these used 17 vCPU-minutes."]}}